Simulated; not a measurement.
{"formula": "Ca3SnBr8", "space_group": "R-3m", "property": "spin–orbit splittings at the band edges", "method": {"name": "r²SCAN with spin–orbit coupling", "program": "dft", "known_error": "In our tests on 11 semiconductors with no atom heavier than tellurium, r²SCAN's split-off energies were typically 5% under the measured ones (in Carrier and Wei, arXiv:cond-mat/0403409), while its gaps are usually too narrow, and its spin splittings have had only one test against measurement (Sakano et al., arXiv:1205.3005)."}, "notes": ["The bands, and so the gap, were made self-consistent with spin–orbit coupling, with no atom moved.", "The crystal has an inversion, which with time reversal keeps every level twofold, so no band's spins are split.", "Coordinates of k are in the reciprocal axes of the conventional cell.", "The remaining notes are on the crystal's structure and ground state.", "The gap of a halide in r²SCAN+rVV10 is typically 25 to 35% too narrow, by our tests."], "structure": {"cell": {"a": 8.534, "c": 18.653}, "sites": [["Ca", "9d", 0.5, 0, 0.5], ["Sn", "3b", 0, 0, 0.5], ["Br", "6c", 0, 0, 0.2497], ["Br", "18h", 0.1624, 0.8376, 0.0825]], "relaxed_in": "r²SCAN+rVV10", "starting_structure": "a calculated one from the Alexandria database"}, "values": {"r²SCAN_gap_without_the_coupling_eV": 3.37, "r²SCAN_gap_with_the_coupling_eV": 3.31, "valence_top_at": "zone-boundary point k = (0, 0.5, 1)", "conduction_bottom_at": "zone-boundary point k = (0, 0, 1.5)", "valence_spin_splitting_meV": 0, "valence_spin_splitting_coefficient_α_eV_Å": 0, "conduction_spin_splitting_meV": 0, "conduction_spin_splitting_coefficient_α_eV_Å": 0}, "ground_state": {"method": "r²SCAN+rVV10", "program": "dft", "energy_above_hull_meV_per_atom": 11, "magnetic_order": "none"}, "notes_on_the_results": {"notes": ["Without the coupling, neither edge is a threefold level that lies clear of the other bands, so no split-off energy is given."]}, "run_times": {"this_property": ["r²SCAN single point, 2 runs (12 atoms): 4 s (3×3×3 k-mesh) and 12 s (98 k-points) on 4 vCPUs (AMD EPYC).", "r²SCAN single point with band energies, 2 runs (12 atoms, 3×3×3 k-mesh): 10 s (bands at 43 k-points) and 15 s (bands at 40 k-points) on 4 vCPUs (AMD EPYC).", "r²SCAN+SOC single point with band energies (12 atoms, 3×3×3 k-mesh, with a search for the band edges over many further k-points): 10 s on 16 vCPUs (AMD EPYC).", "Together these used 5.4 vCPU-minutes."]}}